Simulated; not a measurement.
{"formula": "Sc4MnRu5", "space_group": "P4/mmm", "property": "magnetic moments under pressure", "method": {"name": "r²SCAN, from cells of slightly less and more volume with the shape and atoms relaxed, at 0 K", "program": "dft", "known_error": "In our tests of r²SCAN on three strongly magnetic metals, the net moment's fall with pressure was within 12% of the measured one in two of them, but three times too small in YFe₂, and in 29 crystals whose d ln m/d ln V was 1 or more, another meta-GGA found no magnetic order in half, and typically differed by a factor of two in the rest."}, "notes": ["The remaining notes are on the crystal's structure and ground state.", "r²SCAN can give a metal moments that are too large, or that the real one lacks, and can choose the wrong order."], "values": {"log_moment_slope_with_log_volume": 0.98, "hydrostatic_bulk_modulus_GPa": 157}, "structure": {"cell": {"a": 3.156, "c": 15.758}, "sites": [["Sc", "2g", 0, 0, 0.1951], ["Sc", "2g", 0, 0, 0.3982], ["Mn", "1a", 0, 0, 0], ["Ru", "1d", 0.5, 0.5, 0.5], ["Ru", "2h", 0.5, 0.5, 0.0881], ["Ru", "2h", 0.5, 0.5, 0.2948]], "relaxed_in": "r²SCAN", "starting_structure": "a calculated one from the Alexandria database"}, "ground_state": {"method": "r²SCAN", "program": "dft", "energy_above_hull_meV_per_atom": 22, "magnetic_order": "antiferromagnetic"}, "notes_on_the_results": {"notes": ["With 2% less and more volume (steps of 0.02 in ln V), and the shape and atoms relaxed, in the same magnetic order, the pressure changes by +3.28 and −3.01 GPa, which is a bulk modulus of 157 GPa. Each 1% of volume changes a by 0.34% and c by 0.32%.", "The integral of the spin density's size, which is 0.42 μB per atom, changes by −1.97% when squeezed and by +1.95% when stretched, so d ln m/d ln V is 0.98."]}, "run_times": {"this_property": ["r²SCAN relaxation in a fixed cell, 6 runs (20 atoms, 312 k-points, spin-polarised): from 35 s (1 step) to 2.6 min (3 steps) on 16 vCPUs, summing to 8.0 min."]}}